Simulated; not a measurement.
{"formula": "K2Hg3Sn2S8", "space_group": "Aea2", "property": "an insulator's quasiparticle gap, as photoemission measures it", "method": {"name": "G₀W₀, starting from the crystal as relaxed in r²SCAN+rVV10", "program": "dft", "settings": {"start": "PBE"}, "as_run": ["G₀W₀ from PBE, by the DFT code, on the structure that r²SCAN+rVV10 relaxed in the DFT code, with the screening's full dependence on frequency and without spin–orbit coupling or phonons."], "by_quantity": ["band gap, least direct gap: G₀W₀ from PBE"], "in_general": "One step of many-body perturbation theory corrects a starting functional's band edges for screened exchange and correlation. Excitons, phonons and spin–orbit coupling, which usually lower absorption edges, are left out. Started from r²SCAN it averaged 0.1 eV above 24 simple solids' measured gaps, and started from HSE06 0.3, scattering by 0.2. From r²SCAN, shallow filled d levels left gaps too narrow, by 1.4 eV in CuCl and 0.5 in ZnO, probably partly because our basis is incomplete. The DFT code calculates the quasiparticle levels. Our own scripts extrapolate them in plane waves and k-points, interpolate the corrections onto the crystal's denser bands, and for heavy atoms may estimate spin–orbit coupling from its effect in r²SCAN.", "caveats": ["One step of GW depends on its start. From PBE it usually leaves gaps too narrow, most with shallow filled d levels, or where it more than doubles PBE's gap."]}, "notes": ["G₀W₀ from PBE, by the DFT code, on the structure that r²SCAN+rVV10 relaxed in the DFT code, with the screening's full dependence on frequency and without spin–orbit coupling or phonons."], "caution": "Some of these results are doubtful; see the notes after them.", "structure": {"cell": {"a": 19.596, "b": 9.959, "c": 8.32}, "sites": [["K", "8b", 0.1203, 0.213, 0], ["Hg", "4a", 0, 0, 0.3497], ["Hg", "8b", 0.2448, 0.4648, 0.1837], ["Sn", "8b", 0.1315, 0.2188, 0.5017], ["S", "8b", 0.0275, 0.2308, 0.3432], ["S", "8b", 0.124, 0.0163, 0.6608], ["S", "8b", 0.1331, 0.4212, 0.6614], ["S", "8b", 0.2308, 0.2158, 0.343]], "relaxed_in": "r²SCAN+rVV10", "starting_structure": "a measured one from the Crystallography Open Database"}, "values": {"band_gap_by_G₀W₀_from_PBE_in_eV": 2.27, "least_direct_gap_by_G₀W₀_from_PBE_in_eV": 2.95, "excess_of_the_least_direct_gap_over_the_band_gap_by_G₀W₀_from_PBE_in_eV": 0.67}, "notes_on_the_results": {"notes": ["Band gap by G₀W₀: 2.27 eV, indirect, from the zone-boundary point k = (0, 1, 0) to Γ. The least direct gap is 2.95 eV, at Γ. Here k is in the reciprocal axes of the conventional cell.", "In PBE, G₀W₀'s two edge states lie 1.27 eV apart. With bare exact exchange in place of PBE's exchange and correlation they would lie 7.2 eV apart, so screening takes back 4.9 eV. The quasiparticles' weights Z are 0.75 at the top and 0.78 at the bottom.", "Convergence: 9 k-points, with the screening and the empty bands cut off at 100 eV, give an unconverged 2.23 eV. Extrapolating the mesh, from 4 and 9 points, changes that by −0.02 eV. Extrapolating the basis, by runs with harder PAW files and cutoffs of up to 260 eV on a coarser mesh, and by a remainder that is fitted to higher cutoffs in small cells, changes it by +0.06 eV. An edge lies between the mesh's points, where the correction is interpolated. The numerical error is about ±0.06 eV, mostly from the basis.", "Spin–orbit coupling changes r²SCAN's gap by under 0.02 eV."], "on_the_method": {"caveats": ["An edge lies between the mesh's points, where the correction is interpolated. The numerical error is about ±0.06 eV, mostly from the basis."], "uncertainty_of_the_calculation": {"band gap": "0.06 eV"}}}, "run_times": {"this_calculation": ["G₀W₀@PBE quasiparticle energies with their ground state, 3 runs (30 atoms): from 4.5 min (2 k-points, 1,998 bands, 100 eV screening cutoff) to 8.2 min (2 k-points, 2,154 bands, 105 eV screening cutoff) on 16 vCPUs (AMD EPYC), summing to 20 min.", "G₀W₀@PBE quasiparticle energies with their ground state, 3 runs (30 atoms): from 17 min (2 k-points, 4,077 bands, 165 eV screening cutoff) to 2.0 h (2 k-points, 7,899 bands, 260 eV screening cutoff) on 60 vCPUs (AMD EPYC), summing to 2.6 h.", "r²SCAN+rVV10 single point with band energies (30 atoms, 16 k-points, bands at 3 k-points): 60 s on 16 vCPUs (Intel Xeon).", "r²SCAN single point (30 atoms, 16 k-points): 30 s on 4 vCPUs (AMD EPYC).", "r²SCAN single point (30 atoms, 50 k-points): 20 s on 16 vCPUs (AMD EPYC).", "r²SCAN single point with band energies, 2 runs (30 atoms, 16 k-points): 35 s (bands at 8 k-points) and 71 s (bands at 35 k-points) on 16 vCPUs.", "r²SCAN+SOC single point with band energies (30 atoms, 16 k-points, with a search for the band edges over many further k-points): 1.8 min on 16 vCPUs (Intel Xeon).", "Together these used 160 vCPU-hours."]}}